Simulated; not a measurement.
{"formula": "CsSmCdTe3", "space_group": "Cmcm", "property": "lattice thermal conductivity", "of": {"temperature_K": 300}, "method": {"name": "the phonons' Boltzmann equation with three-phonon, four-phonon and isotope scattering, and wave-like tunnelling between branches, on forces from r²SCAN+rVV10", "program": "Our DFT code, phono3py 4.13 and FourPhonon 1.3, with our own scripts for the force constants", "known_error": "In our test of r²SCAN near 300 K on 44 crystals that are bonded in three dimensions, it lay typically 13% above single crystals' measured values and 50% above polycrystals', and one in ten was off by a factor of 2."}, "notes": ["The conductivity is a mean over directions, for the perfect lattice as it is at 0 K, whether or not that survives to this temperature.", "The force constants were fitted to the forces in 118 randomly displaced supercells, with Born charges found by perturbation theory in our DFT code with r²SCAN.", "The strongest bonds set the cubic forces' share, which says little of a loosely held atom.", "The carriers' medians are weighted by the heat that each mode carries, and that of the free path needn't be the product of the other two. These medians follow whichever modes still carry the heat, so more scattering can raise them.", "The carriers' speed along a direction is only its part that way, and the figures that name no direction are of the mean.", "Branches are counted from the lowest at each wavevector.", "The phonons' mesh has 750 wavevectors, and a listed mode's share of the heat is that of all its equivalent wavevectors together. The modes nearest Γ also stand for the longer waves that the mesh misses, so their shares, and those of the lowest frequencies, depend on the mesh.", "Tunnelling between branches is in the conductivity, and is left out of the shares of the heat and of the medians.", "The 4f levels of Sm, which scatter phonons and hold heat in a real crystal, are left out.", "An element's sites are numbered in the order in which the structure lists them.", "Wavevectors q are in the reciprocal axes of the conventional cell. After ≡ comes the shortest equivalent one.", "Our tests of these vibrations against measurement had no crystal with a partly filled 4f shell in the core.", "The values leave out spin–orbit coupling.", "The remaining notes are on the crystal's structure and ground state.", "Sm is calculated as trivalent, with its 4f electrons held in the core, so their moment and levels are left out. Its PAW file is pslibrary's, regenerated with an added f projector that was set by agreement with VASP.", "Sm's empty 4f level may really lie below the conduction band, and narrow the gap.", "The gap in r²SCAN+rVV10 is typically 20 to 30% too narrow, by our tests.", "With spin–orbit coupling a gap in r²SCAN+rVV10 is usually too narrow, so it needn't be nearer the real one than the gap without.", "The ground state's values with spin–orbit coupling are our DFT code's without it, plus the changes that VASP finds in r²SCAN, since our DFT code can't add it with our PAW files that hold 4f electrons in the core."], "caution": "Some of these results are doubtful; see the notes after them.", "structure": {"cell": {"a": 4.546, "b": 16.725, "c": 11.901}, "sites": [["Cs", "4c", 0, 0.2521, 0.25], ["Sm", "4a", 0, 0, 0], ["Cd", "4c", 0, 0.5403, 0.25], ["Te", "4c", 0, 0.9352, 0.25], ["Te", "8f", 0, 0.3734, 0.5489]], "relaxed_in": "r²SCAN+rVV10", "starting_structure": "a measured one from the Crystallography Open Database"}, "values": {"conductivity_W_per_m_K": 0.94, "conductivity_by_axis_W_per_m_K": {"a": 1.4, "b": 0.42, "c": 0.97}, "isotopically_pure_conductivity_W_per_m_K": 0.95, "conductivity_in_100_nm_grains_W_per_m_K": 0.77, "conductivity_by_axis_within_one_100_nm_grain_W_per_m_K": {"a": 1.2, "b": 0.34, "c": 0.82}, "frequency_below_which_heat_is_carried_in_100_nm_grains_cm-1": {"50%": 33, "90%": 87}, "percent_of_heat_by_the_lowest_three_branches_in_100_nm_grains": 48, "lattice_thermal_diffusivity_mm2_per_s": 0.87, "isochoric_heat_capacity_MJ_per_m3_K": 1.08, "heat_carriers": {"median_free_path_nm": 15, "median_speed_km_per_s": 1.3, "median_lifetime_ps": 12, "percent_of_heat_capacity_that_carries_half_the_heat": 2.5}, "heat_carriers_along_the_best_direction": {"median_speed_km_per_s": 1.1, "median_lifetime_ps": 12, "percent_of_heat_capacity_that_carries_half_the_heat": 1.6}, "heat_carriers_along_the_worst_direction": {"median_speed_km_per_s": 0.7, "median_lifetime_ps": 14, "percent_of_heat_capacity_that_carries_half_the_heat": 0.68}, "frequency_below_which_heat_is_carried_cm-1": {"50%": 31, "90%": 79}, "percent_of_heat_by_frequency_cm-1": {"0 to 20": 26, "20 to 40": 41, "40 to 60": 16, "60 to 80": 8, "80 to 100": 3, "100 to 120": 2, "over 120": 4}, "percent_of_heat_by_branch": {"1": 17, "2": 17, "3": 21, "4": 9, "5": 7, "6": 2, "7 to 36": 27}, "modes_that_carry_the_most_heat": [{"branch": 3, "at": "q = (1/15, 0, 0)", "equivalent_wavevectors": 2, "frequency_cm-1": 14, "speed_km_per_s": 2.8, "lifetime_ps": 86, "percent_of_heat": 3.6}, {"branch": 2, "at": "q = (1/15, 0, 1/5)", "equivalent_wavevectors": 4, "frequency_cm-1": 14, "speed_km_per_s": 1.8, "lifetime_ps": 48, "percent_of_heat": 1.4}, {"branch": 4, "at": "q = (2/15, 1/5, 1/5)", "equivalent_wavevectors": 8, "frequency_cm-1": 33, "speed_km_per_s": 2.4, "lifetime_ps": 18, "percent_of_heat": 1.4}, {"branch": 3, "at": "q = (1/15, 1/5, 0)", "equivalent_wavevectors": 4, "frequency_cm-1": 17, "speed_km_per_s": 2.7, "lifetime_ps": 22, "percent_of_heat": 1.4}, {"branch": 3, "at": "q = (1/15, 1/5, 1/5)", "equivalent_wavevectors": 8, "frequency_cm-1": 23, "speed_km_per_s": 2.3, "lifetime_ps": 15, "percent_of_heat": 1.3}, {"branch": 3, "at": "q = (0, 0, 1/5)", "equivalent_wavevectors": 2, "frequency_cm-1": 18, "speed_km_per_s": 2.7, "lifetime_ps": 29, "percent_of_heat": 1.3}, {"branch": 3, "at": "q = (0, 1/5, 0)", "equivalent_wavevectors": 2, "frequency_cm-1": 8, "speed_km_per_s": 2.1, "lifetime_ps": 74, "percent_of_heat": 1.2}, {"branch": 2, "at": "q = (1/15, 1/5, 1/5)", "equivalent_wavevectors": 8, "frequency_cm-1": 15, "speed_km_per_s": 1.7, "lifetime_ps": 25, "percent_of_heat": 1.2}], "heat_capacity_weighted_anharmonic_linewidth_percent_of_frequency": 2.3, "cubic_forces_at_classical_thermal_displacements_percent_of_harmonic": 22, "four_phonon_percent_of_heat_carrying_phonons_scattering": 14, "tunnelling_percent_of_conductivity": 8}, "ground_state": {"method": "r²SCAN+rVV10", "program": "our DFT code", "energy_above_hull_meV_per_atom": 0, "magnetic_order_without_4f_moments": "none"}, "notes_on_the_results": {"notes": ["The conductivity would be 16% higher without four-phonon scattering, and 1% lower in the relaxation-time approximation.", "Our own correction for the longest sound waves, which phono3py's mesh samples poorly, gives 8% of the conductivity.", "The grains' walls are taken to scatter every phonon. The conductivity in grains includes 0.07 W/(m K) of tunnelling, which was calculated again with the walls' scattering added to the modes' widths. The values by axis within one grain include tunnelling.", "Tunnelling isn't calculated again for the mean values without four-phonon scattering and with one isotope of each element, but is held at 0.07 W/(m K).", "By the fitted force constants, the lowest optical mode at Γ is 27 cm⁻¹, with 43% of its kinetic energy on Te (32% on Te2 and 11% on Te1), 29% on Sm and 27% on Cs; and the lowest mode of the waves that double the cell, at the zone-boundary point q = (1, 0, 0) ≡ (0, 1, 0), is 16 cm⁻¹, moving the atoms mostly along c, with 53% of its kinetic energy on Te (29% on Te2 and 24% on Te1), 28% on Sm and 15% on Cd. Under 40 cm⁻¹ the fit can be off by tens of cm⁻¹, and can hide a weak instability. A mode can be low because its atoms are heavy, so these shares needn't show which atom is held most loosely.", "A separate calculation of its harmonic spectrum, by frozen waves, found no imaginary mode at its own wavevectors.", "The remaining notes are on the crystal's structure and ground state.", "The ground state's band edges weren't searched for again with spin–orbit coupling, so its gap with that may be too wide."]}, "run_times": {"this_property": ["Drawing of randomly displaced supercells: 1 s on 4 vCPUs (Intel Xeon).", "Our DFT code, r²SCAN+rVV10 single point, 122 runs: from 14 s (48 atoms, 4 k-points) to 70 s (60 atoms, 8 k-points) on 16 vCPUs, summing to 50 min.", "Our DFT code, r²SCAN DFPT permittivity and Born charges with their ground state (12 atoms, 48 k-points, 256-point k-mesh for the field's response in a reduced basis): 5.4 min on 16 vCPUs (AMD EPYC).", "phono3py and FourPhonon, phonon Boltzmann transport with three-phonon scattering and randomly sampled four-phonon processes, after a fit of force constants to given forces (12 atoms, 750 three-phonon q-points): 4.8 min on 16 vCPUs (Intel Xeon).", "Together these used 16 vCPU-hours."]}}